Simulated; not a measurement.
{"series": "Loss of X from LuX3 as a radical, in the gas", "what_changes": "the ligand X", "about": "These values are gathered from the members' own records, and the series may have further members that aren't given here. A pair of members is compared in the methods that have both. The methods disagree on it if two put it in opposite orders, each by more than any stated margin, and it's otherwise too close to tell if one is within that margin. Signs are counted likewise. A percentage is null where the mean size is within the margin. Agreement between methods doesn't show that they're right.", "quantities": [{"quantity": "the reaction's enthalpy at 298 K, in kJ/mol", "methods_and_checks": ["Single points, in Gaussian bases, on PBE0-D3(BJ) structures, with shared vibrational and spin–orbit terms. CCSD(T) is in a triple-zeta basis, with MP2's correction to quadruple zeta. A member may never have been made. The check that follows covers only the members that are marked as within it. On 30 measured transition metals' bond enthalpies (nearly all to F, Cl or methyl, and none of them to Zr or Hf), ωB97M-V is off by a mean of 18 kJ/mol (4.8%), and passes the marks that were set beforehand."], "members": [{"member": "LuH3 (X = H)", "ωB97M-V": 307.1, "PBE0-D3(BJ)": 284.8, "r²SCAN-D4": 291.4, "ωB97M(2)": 293.6, "CCSD(T)": 304.4}, {"member": "LuMe3 (X = Me)", "ωB97M-V": 282.0, "PBE0-D3(BJ)": 264.6, "r²SCAN-D4": 257.7, "ωB97M(2)": 270.5, "CCSD(T)": 275.5}, {"member": "LuEt3 (X = Et)", "ωB97M-V": 275.0, "PBE0-D3(BJ)": 253.8, "r²SCAN-D4": 256.8, "ωB97M(2)": 269.2, "CCSD(T)": 273.4}, {"member": "LuF3 (X = F)", "ωB97M-V": 627.8, "PBE0-D3(BJ)": 606.0, "r²SCAN-D4": 621.2, "ωB97M(2)": 608.7, "CCSD(T)": 621.1}, {"member": "LuCl3 (X = Cl)", "ωB97M-V": 509.4, "PBE0-D3(BJ)": 497.0, "r²SCAN-D4": 508.3, "ωB97M(2)": 491.7, "CCSD(T)": 496.9}, {"member": "LuBr3 (X = Br)", "ωB97M-V": 437.1, "PBE0-D3(BJ)": 435.5, "r²SCAN-D4": 446.7, "ωB97M(2)": 432.0, "CCSD(T)": 438.9}, {"member": "LuI3 (X = I)", "ωB97M-V": 358.9, "PBE0-D3(BJ)": 362.7, "r²SCAN-D4": 369.1, "ωB97M(2)": 359.7, "CCSD(T)": 364.5}, {"member": "Lu(NH2)3 (X = NH2, amido)", "ωB97M-V": 408.9, "PBE0-D3(BJ)": 386.3, "r²SCAN-D4": 386.9, "ωB97M(2)": 395.1, "CCSD(T)": 400.5}, {"member": "Lu(NMe2)3 (X = NMe2, dimethylamido)", "ωB97M-V": 341.0, "PBE0-D3(BJ)": 318.2, "r²SCAN-D4": 312.6, "ωB97M(2)": 330.5, "CCSD(T)": 340.9}, {"member": "Lu(NEtMe)3 (X = NEtMe, ethylmethylamido)", "ωB97M-V": 355.6, "PBE0-D3(BJ)": 332.2, "r²SCAN-D4": 332.1, "ωB97M(2)": 346.2, "CCSD(T)": 354.3}, {"member": "Lu(NEt2)3 (X = NEt2, diethylamido)", "ωB97M-V": 362.8, "PBE0-D3(BJ)": 338.8, "r²SCAN-D4": 336.2, "ωB97M(2)": 352.6}, {"member": "Lu(OH)3 (X = OH, hydroxo)", "ωB97M-V": 505.2, "PBE0-D3(BJ)": 479.6, "r²SCAN-D4": 487.8, "ωB97M(2)": 489.4, "CCSD(T)": 499.2}, {"member": "Lu(OMe)3 (X = OMe, methoxo)", "ωB97M-V": 444.0, "PBE0-D3(BJ)": 417.8, "r²SCAN-D4": 420.9, "ωB97M(2)": 432.2, "CCSD(T)": 446.7}, {"member": "Lu(OEt)3 (X = OEt, ethoxo)", "ωB97M-V": 443.3, "PBE0-D3(BJ)": 417.0, "r²SCAN-D4": 419.5, "ωB97M(2)": 432.6, "CCSD(T)": 447.8}, {"member": "Lu(OiPr)3 (X = OiPr, isopropoxo)", "ωB97M-V": 452.8, "PBE0-D3(BJ)": 426.7, "r²SCAN-D4": 428.2, "ωB97M(2)": 441.0, "CCSD(T)": 455.4}, {"member": "Lu(OtBu)3 (X = OtBu, tert-butoxo)", "ωB97M-V": 455.5, "PBE0-D3(BJ)": 429.3, "r²SCAN-D4": 430.2, "ωB97M(2)": 443.7}], "agreement": {"margin": 4.0, "all methods": {"on_each_member's_sign": {"agree": 16, "disagree": 0}, "on_each_pair's_order": {"agree": 110, "disagree": 4, "too_close_to_tell": 6}}, "PBE0-D3(BJ) against ωB97M-V": {"on_each_member's_sign": {"agree": 16, "disagree": 0}, "on_each_pair's_order": {"agree": 112, "disagree": 4, "too_close_to_tell": 4}, "mean_difference": -19.8, "mean_absolute_difference_as_percent_of_the_mean_size": 4.9, "mean_absolute_difference_in_changes_between_members_as_percent_of_their_mean_size": 8.2}, "r²SCAN-D4 against ωB97M-V": {"on_each_member's_sign": {"agree": 16, "disagree": 0}, "on_each_pair's_order": {"agree": 111, "disagree": 4, "too_close_to_tell": 5}, "mean_difference": -16.3, "mean_absolute_difference_as_percent_of_the_mean_size": 4.6, "mean_absolute_difference_in_changes_between_members_as_percent_of_their_mean_size": 12.4}, "ωB97M(2) against ωB97M-V": {"on_each_member's_sign": {"agree": 16, "disagree": 0}, "on_each_pair's_order": {"agree": 112, "disagree": 0, "too_close_to_tell": 8}, "mean_difference": -11.1, "mean_absolute_difference_as_percent_of_the_mean_size": 2.7, "mean_absolute_difference_in_changes_between_members_as_percent_of_their_mean_size": 5.0}, "CCSD(T) against ωB97M-V": {"on_each_member's_sign": {"agree": 14, "disagree": 0}, "on_each_pair's_order": {"agree": 87, "disagree": 0, "too_close_to_tell": 4}, "mean_difference": -2.04, "mean_absolute_difference_as_percent_of_the_mean_size": 1.1, "mean_absolute_difference_in_changes_between_members_as_percent_of_their_mean_size": 5.5}}}, {"quantity": "the length of the bond that breaks, in Å", "methods_and_checks": ["Relaxed in PBE0-D3(BJ), in the DFT code. On 33 measured gas-phase bond lengths, PBE0-D3(BJ) is off by a mean of 0.009 Å (0.5%), and passes the marks that were set beforehand."], "members": [{"member": "LuH3 (X = H)", "PBE0-D3(BJ)": 1.938}, {"member": "LuMe3 (X = Me)", "PBE0-D3(BJ)": 2.293}, {"member": "LuEt3 (X = Et)", "PBE0-D3(BJ)": 2.279}, {"member": "LuF3 (X = F)", "PBE0-D3(BJ)": 1.965}, {"member": "LuCl3 (X = Cl)", "PBE0-D3(BJ)": 2.39}, {"member": "LuBr3 (X = Br)", "PBE0-D3(BJ)": 2.537}, {"member": "LuI3 (X = I)", "PBE0-D3(BJ)": 2.752}, {"member": "Lu(NH2)3 (X = NH2, amido)", "PBE0-D3(BJ)": 2.109}, {"member": "Lu(NMe2)3 (X = NMe2, dimethylamido)", "PBE0-D3(BJ)": 2.115}, {"member": "Lu(NEtMe)3 (X = NEtMe, ethylmethylamido)", "PBE0-D3(BJ)": 2.117}, {"member": "Lu(NEt2)3 (X = NEt2, diethylamido)", "PBE0-D3(BJ)": 2.134}, {"member": "Lu(OH)3 (X = OH, hydroxo)", "PBE0-D3(BJ)": 1.988}, {"member": "Lu(OMe)3 (X = OMe, methoxo)", "PBE0-D3(BJ)": 1.989}, {"member": "Lu(OEt)3 (X = OEt, ethoxo)", "PBE0-D3(BJ)": 1.991}, {"member": "Lu(OiPr)3 (X = OiPr, isopropoxo)", "PBE0-D3(BJ)": 1.991}, {"member": "Lu(OtBu)3 (X = OtBu, tert-butoxo)", "PBE0-D3(BJ)": 1.989}]}]}